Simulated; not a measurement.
{"formula": "Ca2NH", "space_group": "Fd-3m", "property": "relaxed structure and formation energy", "method": {"name": "r²SCAN", "program": "dft", "known_error": "On compounds other than oxides and halides in our tests, it missed measured formation enthalpies by 0.06 eV per atom and volumes by 1.6% on average. Its competing phases and elements may have used one too. Put on one zero, their energies agreed within 0.13 meV per atom in nine of ten, but about one magnetic run in fifty ended in another state."}, "notes": ["A learned potential took the relaxation's first steps, and DFT finished it. No distortion of lower symmetry was looked for, except any that an order of spins or orbitals brings, so the crystal may be unstable against one.", "The hull is built from a list of measured and predicted phases of these elements, in the same method. Most of those were relaxed by a learned potential and then loosely by DFT, which in a few left the potential's cell as it was.", "The formation energy leaves out zero-point energy, which matters with so much hydrogen.", "The formation energy is relative to fcc Ca, N₂ molecules and H₂ molecules.", "The gap in r²SCAN is typically 20 to 30% too narrow, by our tests."], "structure": {"origin_choice": 2, "cell": {"a": 10.061}, "sites": [["Ca", "32e", 0.238, 0.238, 0.238], ["N", "16c", 0, 0, 0], ["H", "16d", 0.5, 0.5, 0.5]], "relaxed_in": "r²SCAN", "before_relaxation": {"source": "a measured one, of the deuterated compound, from the Crystallography Open Database", "space_group": "Fd-3m", "origin_choice": 2, "cell": {"a": 10.138}, "sites": [["Ca", "32e", 0.239, 0.239, 0.239], ["N", "16c", 0, 0, 0], ["H", "16d", 0.5, 0.5, 0.5]]}}, "values": {"formation_energy_eV_per_atom": -0.945, "energy_above_hull_meV_per_atom": 0, "cohesive_energy_eV_per_atom": 3.77, "band_gap_eV": 1.92, "gap_is_direct": false, "least_direct_gap_eV": 1.96, "density_g_per_cm3": 2.48, "volume_Å3_per_atom": 15.91, "magnetic_order": "none", "dimensions_of_bonding": 3, "is_polar": false, "nearest_neighbours_Å": {"Ca–N": 2.4, "Ca–H": 2.64}, "neighbours": {"Ca": "3 N at 2.40 Å and 3 H at 2.64 Å [CaN₃H₃ octahedron, uneven bonds, angles 85 to 96°]", "N": "6 Ca at 2.40 Å", "H": "6 Ca at 2.64 Å"}, "shortest_distances_of_other_pairs_Å": {"Ca–Ca": 3.21}, "lowest_mixture_of_other_formulas": [{"formula": "Ca8N4H3", "space_group": "P-1", "share_of_atoms": 0.833, "formation_energy_eV_per_atom": -0.921, "structure_is_from": "the Materials Project"}, {"formula": "CaH2", "space_group": "Pnma", "share_of_atoms": 0.083, "formation_energy_eV_per_atom": -0.673, "structure_is_from": "the Materials Project"}, {"formula": "CaNH", "space_group": "Pnma", "share_of_atoms": 0.083, "formation_energy_eV_per_atom": -0.927, "structure_is_by_analogy": true}], "energy_above_that_mixture_meV_per_atom": -44}, "measured": ["Measured at 293 K: a = 10.138 Å (European Journal of Solid State and Inorganic Chemistry 32, 49, 1995; COD 4030718). That crystal had deuterium in place of hydrogen. The relaxed volume is 2.3% smaller. In the measured cell, the relaxed fractional coordinates put every atom within 0.02 Å of its measured place.", "Measured: volume 16.28 Å³/atom (293 K, diffraction)."], "notes_on_the_results": {"notes": ["Through its 3 N and 3 H, Ca shares edges with 12 Ca, and corners with 6 Ca (Ca–N/H–Ca 180°).", "Another structure of this formula, one built by analogy with a form of Sr₂NH, in space group R-3m, lies 4 meV per atom below the crystal, which counts as a tie, and has nearly the same volume.", "The relaxed crystal is itself among the listed phases, one from the Materials Project, and the Materials Project or the COD lists a sample in its space group.", "No moments survive from a start with parallel spins.", "The band gap is indirect, from L to Γ. The least direct gap lies at Γ."]}, "run_times": {"relaxation_and_ground_state": ["r²SCAN single point (16 atoms, 4×4×4 k-mesh, spin-polarised): 9 s on 4 vCPUs (Intel Xeon 6975P-C).", "r²SCAN relaxation (16 atoms, 4×4×4 k-mesh, 5 steps): 6 s on 16 vCPUs (AMD EPYC).", "r²SCAN relaxation (16 atoms, 6×6×6 k-mesh, 2 steps): 8 s on 4 vCPUs (Intel Xeon 6975P-C).", "r²SCAN single point with band energies, 2 runs (16 atoms, 4×4×4 k-mesh): 4 s (bands at 5 k-points) and 7 s (bands at 20 k-points) on 4 vCPUs.", "Together these used 3.5 vCPU-minutes."]}}